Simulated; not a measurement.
{"formula": "La4Al2O9", "space_group": "P2_1/c", "property": "spin–orbit splittings at the band edges", "method": {"name": "r²SCAN with spin–orbit coupling", "program": "dft", "known_error": "In our tests on 11 semiconductors with no atom heavier than tellurium, r²SCAN's split-off energies were typically 5% under the measured ones (in Carrier and Wei, arXiv:cond-mat/0403409), while its gaps are usually too narrow, and its spin splittings have had only one test against measurement (Sakano et al., arXiv:1205.3005)."}, "notes": ["The bands, and so the gap, were made self-consistent with spin–orbit coupling, with no atom moved.", "The crystal has an inversion, which with time reversal keeps every level twofold, so no band's spins are split.", "Coordinates of k are in the reciprocal axes of the conventional cell.", "The remaining notes are on the crystal's structure and ground state.", "The gap in r²SCAN is typically 20 to 30% too narrow, by our tests."], "values": {"r²SCAN_gap_without_the_coupling_eV": 4.89, "r²SCAN_gap_with_the_coupling_eV": 4.88, "valence_top_at": "near k = (0.21, 0, −0.25)", "conduction_bottom_at": "Γ", "valence_spin_splitting_meV": 0, "valence_spin_splitting_coefficient_α_eV_Å": 0, "conduction_spin_splitting_meV": 0, "conduction_spin_splitting_coefficient_α_eV_Å": 0}, "structure": {"cell": {"a": 7.938, "b": 11.044, "c": 11.44, "beta": 109.82}, "sites": [["La", "4e", 0.0852, 0.1286, 0.4266], ["La", "4e", 0.2211, 0.5798, 0.6882], ["La", "4e", 0.2743, 0.0935, 0.7966], ["La", "4e", 0.4137, 0.6234, 0.0827], ["Al", "4e", 0.0292, 0.6939, 0.3707], ["Al", "4e", 0.4057, 0.1954, 0.1246], ["O", "4e", 0.0196, 0.7173, 0.7397], ["O", "4e", 0.052, 0.5421, 0.3336], ["O", "4e", 0.1639, 0.7376, 0.5195], ["O", "4e", 0.1703, 0.5013, 0.1038], ["O", "4e", 0.1867, 0.223, 0.124], ["O", "4e", 0.3151, 0.0007, 0.3939], ["O", "4e", 0.3859, 0.2345, 0.972], ["O", "4e", 0.4737, 0.7103, 0.7518], ["O", "4e", 0.4744, 0.0476, 0.1765]], "relaxed_in": "r²SCAN", "starting_structure": "a calculated one from the Materials Project"}, "ground_state": {"method": "r²SCAN", "program": "dft", "energy_above_hull_meV_per_atom": 15, "magnetic_order": "none"}, "notes_on_the_results": {"notes": ["Without the coupling, neither edge is a threefold level that lies clear of the other bands, so no split-off energy is given."]}, "run_times": {"this_property": ["r²SCAN+SOC single point with band energies (60 atoms, 12 k-points, with a search for the band edges over many further k-points): 3.4 min on 16 vCPUs (AMD EPYC)."]}}